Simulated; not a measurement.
{"formula": "V2O3F2", "space_group": "P-1", "property": "magnetic ordering temperature, exchange couplings and magnons", "method": {"name": "r²SCAN+U (U = 1 eV on V) fit to collinear orders' energies, with a classical Monte Carlo", "program": "The DFT code and UppASD 6.0.2", "known_error": "On oxides and fluorides with a U it was mostly too low, and came within a quarter of the measured ordering temperature for 7 of 9 in our first test but only 1 of 11 in a second, where it gave 0.1 to 2 times the measured one, and it was far too high for a ferromagnetic iodide."}, "notes": ["The couplings are from the energies of collinear orders, with the relaxed crystal held. 26 runs were made, in cells of up to 28 atoms. The k-meshes have 64 to 128 points.", "The Curie–Weiss temperature is much rougher than an ordering temperature, and can have the wrong sign where couplings compete.", "A coupling's neighbours are the number of such pairs that an atom of its first site has, on average.", "With the same couplings, quantum spins S would have mean-field and Curie–Weiss temperatures (S + 1)/S times as large as these classical ones.", "With a U the couplings and magnons may still be too strong. Classical spins order too low, which can hide that in the temperature.", "An element's sites are numbered as they come in the structure.", "The remaining notes are on the crystal's structure and ground state.", "r²SCAN+U can choose the wrong magnetic order, or give one to a crystal that really has none.", "A U can give moments to a compound with one d electron that really has none, as it does the metal SrVO₃, and VO₂, whose ions really pair."], "values": {"curie_temperature_K": 121, "mean_field_temperature_K": 220, "curie_weiss_temperature_K": 217, "model_keeps_the_order": true, "magnon_bandwidth_meV": 212, "spin_wave_stiffness_meV_Å2": 126, "exchange_stiffness_pJ_per_m": 1.3, "mean_spins_with_what_they_induce_μB": {"V1": 1.0, "V2": 1.0}, "chief_couplings": [{"pair": "V1–V1", "distance_Å": 2.79, "neighbours": 1, "J_meV": 15.4}, {"pair": "V1–V1", "distance_Å": 4.18, "neighbours": 1, "J_meV": 1.6}, {"pair": "V1–V1", "distance_Å": 4.72, "neighbours": 2, "J_meV": 1.6}, {"pair": "V2–V2", "distance_Å": 2.94, "neighbours": 1, "J_meV": 0.6}, {"pair": "V2–V2", "distance_Å": 4.82, "neighbours": 1, "J_meV": 0.9}, {"pair": "V1–V2", "distance_Å": 3.31, "neighbours": 1, "J_meV": 25.9}, {"pair": "V1–V2", "distance_Å": 3.37, "neighbours": 1, "J_meV": 5.7}, {"pair": "V1–V2", "distance_Å": 3.53, "neighbours": 1, "J_meV": 8.9}, {"pair": "V1–V2", "distance_Å": 3.59, "neighbours": 1, "J_meV": 1.9}, {"pair": "V1–V2", "distance_Å": 3.61, "neighbours": 1, "J_meV": 1.0}, {"pair": "V1–V2", "distance_Å": 3.69, "neighbours": 1, "J_meV": 1.3}, {"pair": "V1–V2", "distance_Å": 3.92, "neighbours": 1, "J_meV": 0.47}]}, "structure": {"cell": {"a": 4.717, "b": 5.377, "c": 6.569, "alpha": 103.1, "beta": 111.49, "gamma": 90.98}, "sites": [["V", "2i", 0.0954, 0.2179, 0.1808], ["V", "2i", 0.3432, 0.3136, 0.7814], ["O", "2i", 0.0304, 0.4656, 0.7068], ["O", "2i", 0.2106, 0.8669, 0.0773], ["O", "2i", 0.3732, 0.3784, 0.0944], ["F", "2i", 0.1722, 0.9639, 0.7035], ["F", "2i", 0.3885, 0.2403, 0.4878]], "relaxed_in": "r²SCAN+U (U = 1 eV on V)", "starting_structure": "a calculated one from the Materials Project"}, "ground_state": {"method": "r²SCAN+U", "program": "dft", "energy_above_hull_meV_per_atom": 45, "magnetic_order": "ferromagnetic"}, "notes_on_the_results": {"notes": ["They are fitted to E = −Σ J e·e over pairs of unit vectors, so a positive J favours parallel spins. There are 16 couplings, out to 4.8 Å, which take in those of longer bonds. Of the couplings, 4 are too small to tell from none, and taken as none. The fit misses the energies by 0.26 meV per spin, where those energies span 50 meV per spin.", "All of one atom's couplings add up to: V1 +65.5, V2 +46.6 meV.", "In the model this order is stable against every small turn, so no spiral, canting or other order lies lower.", "The magnons are from linear spin-wave theory without anisotropy. Their stiffness is the geometric mean of three principal values that run from 57 to 220 meV Å²."]}, "run_times": {"this_property": ["r²SCAN+U single point, 26 runs (spin-polarised): from 13 s (28 atoms, 64 k-points) to 42 s (28 atoms, 72 k-points) on 16 vCPUs (AMD EPYC), summing to 8.2 min.", "UppASD, classical Heisenberg Monte Carlo temperature scan with the model's ground state and spin waves (4 spins and 20 couplings per cell, supercells of some thousands of spins): 26 s on 16 vCPUs (AMD EPYC).", "Together these used 2.3 vCPU-hours."]}}